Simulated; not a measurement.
{"formula": "Tl2MnGeSe4", "space_group": "I-42m", "property": "magnetic ground state among collinear orders", "method": {"name": "r²SCAN+rVV10", "program": "dft", "known_error": "On insulators without a U in our tests, it told rightly whether a magnet has a net moment or is an antiferromagnet in 124 of 135, missed measured ordered moments by 0.4 μB on average, and gave an order to 9 of 22 that really have none. Its competing phases and elements may have used any of our builds. Put on one zero, their energies agreed within 0.13 meV per atom in nine of ten, but about one magnetic run in fifty ended in another state."}, "notes": ["The moments are spins alone, and a site's is that within a sphere whose radius is about 0.4 of its atom's shortest bond.", "The values with spin–orbit coupling rest on a further run, with no atom moved and the spins started along c. All the others leave it out.", "Without a U, the gap in r²SCAN+rVV10 of a compound with moments on an open d shell can be several times too narrow.", "With spin–orbit coupling a gap in r²SCAN+rVV10 is usually too narrow, so it needn't be nearer the real one than the gap without."], "caution": "Some of these results are doubtful; see the notes after them.", "values": {"magnetic_order": "antiferromagnetic", "kind_of_order_is_decided_in_this_method": true, "net_moment_μB_per_formula_unit": 0.0, "site_moments_μB": {"Mn": [4.3, -4.3]}, "with_spin_orbit": {"sizes_of_spin_moments_μB": {"Mn": 4.3}}, "without_it_on_the_same_k_points": {"sizes_of_spin_moments_μB": {"Mn": 4.3}}, "list_of_orders": [{"order": "the ground state's order (spins opposed in 3/5 of the Mn–Mn pairs at 6.54 Å)", "energy_meV_per_magnetic_atom": -17.9}, {"order": "spins opposed in 4/5 of the Mn–Mn pairs at 6.54 Å", "energy_meV_per_magnetic_atom": -16.1}, {"order": "spins opposed in 2/5 of the Mn–Mn pairs at 6.54 Å", "energy_meV_per_magnetic_atom": -10.2}, {"order": "parallel spins", "energy_meV_per_magnetic_atom": 0}]}, "structure": {"cell": {"a": 8.008, "c": 6.549}, "sites": [["Tl", "4c", 0, 0.5, 0], ["Mn", "2a", 0, 0, 0], ["Ge", "2b", 0, 0, 0.5], ["Se", "8i", 0.1635, 0.1635, 0.2713]], "relaxed_in": "r²SCAN+rVV10", "starting_structure": "a calculated one, made by putting other elements into a structure from the Materials Project or the Crystallography Open Database and relaxing it with the learned potential PET-OMat"}, "ground_state": {"method": "r²SCAN+rVV10", "program": "dft", "energy_above_hull_meV_per_atom": 0}, "notes_on_the_results": {"notes": ["By their coarse meshes of k-points, the list's energies can be several meV off.", "Spins are opposed in 3/5 of the Mn–Mn pairs at 6.54 Å and in half at 8.01 Å. The spins form alternating (101) layers, 5.1 Å apart. With its spins parallel, the net moment is 5.00 μB per formula unit, which counts the spin outside the spheres too.", "This is the lowest state found from four collinear starts. The list's distances and energies, per Mn, are from rougher runs with fewer k-points, on the structure relaxed from parallel spins. With the two compared states relaxed and with the full k-points, this state lies 18.4 meV per Mn below parallel spins.", "In its magnetic order, a distortion shifts atoms by up to 0.01 Å, which is averaged out in the structure that is given."]}}